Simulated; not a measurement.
{"formula": "C14H7N4O12Rb", "space_group": "P-1", "property": "band gap under pressure", "method": {"name": "r²SCAN+rVV10, from cells of slightly less and more volume with the shape and atoms relaxed, at 0 K", "program": "dft", "known_error": "In our tests of r²SCAN on nine mostly stiff crystals without moments, the gap's dE/d ln V was on average 1.0 eV from the measured one and its dE/dP 7 meV per GPa, though a soft crystal's error per GPa can be many times that."}, "notes": ["Its molecules, chains or layers are only weakly bound to one another, so the modulus, and any slope per GPa, is rough.", "The remaining notes are on the crystal's structure and ground state.", "The gap in r²SCAN+rVV10 is typically 20 to 30% too narrow, by our tests."], "caution": "Some of these results are doubtful; see the notes after them.", "values": {"gap_slope_with_pressure_meV_per_GPa": -8.4, "gap_slope_with_log_volume_eV": 0.12, "least_direct_gap_slope_with_log_volume_eV": 0.17, "hydrostatic_bulk_modulus_GPa": 13.8}, "structure": {"cell": {"a": 9.187, "b": 9.38, "c": 11.234, "alpha": 69.32, "beta": 84.05, "gamma": 69.27}, "sites": [["Rb", "2i", 0.0967, 0.2364, 0.1334], ["C", "2i", 0.021, 0.4177, 0.7836], ["C", "2i", 0.0407, 0.3022, 0.6096], ["C", "2i", 0.1108, 0.3062, 0.7118], ["C", "2i", 0.1204, 0.1884, 0.5524], ["C", "2i", 0.2614, 0.2016, 0.7512], ["C", "2i", 0.2689, 0.0795, 0.5911], ["C", "2i", 0.2884, 0.5373, 0.9766], ["C", "2i", 0.3373, 0.0908, 0.69], ["C", "2i", 0.3686, 0.6209, 0.2817], ["C", "2i", 0.3705, 0.7196, 0.1574], ["C", "2i", 0.4005, 0.582, 0.76], ["C", "2i", 0.4022, 0.4783, 0.8848], ["C", "2i", 0.4846, 0.675, 0.0738], ["C", "2i", 0.4857, 0.4711, 0.3207], ["O", "2i", 0.0871, 0.423, 0.8722], ["O", "2i", 0.0798, 0.714, 0.595], ["O", "2i", 0.1106, 0.0671, 0.4086], ["O", "2i", 0.1213, 0.5027, 0.252], ["O", "2i", 0.1333, 0.8989, 0.1833], ["O", "2i", 0.2036, 0.6792, 0.9482], ["O", "2i", 0.2517, 0.9694, 0.0068], ["O", "2i", 0.2961, 0.4257, 0.0877], ["O", "2i", 0.3744, 0.4162, 0.5172], ["O", "2i", 0.4096, 0.7624, 0.5076], ["O", "2i", 0.4398, 1.0024, 0.1871], ["O", "2i", 0.44, 0.1176, 0.3233], ["N", "2i", 0.0447, 0.1803, 0.448], ["N", "2i", 0.243, 0.8735, 0.1122], ["N", "2i", 0.497, 0.9825, 0.729], ["N", "2i", 0.4836, 0.3669, 0.4525], ["H", "2i", 0.075, 0.6141, 0.4238], ["H", "2i", 0.2153, 0.4673, 0.1563], ["H", "2i", 0.3173, 0.2059, 0.8292], ["H", "2i", 0.2804, 0.6596, 0.3457], ["H", "2i", 0.3285, -0.0085, 0.5455], ["H", "2i", 0.3121, 0.7008, 0.7274], ["H", "2i", 0.482, 0.756, 0.9772]], "relaxed_in": "r²SCAN+rVV10", "starting_structure": "a measured one from the Crystallography Open Database"}, "ground_state": {"method": "r²SCAN+rVV10", "program": "dft", "energy_above_hull_meV_per_atom": 505, "band_gap_eV": 2.32, "magnetic_order": "none"}, "notes_on_the_results": {"notes": ["With 2% less and more volume (steps of 0.02 in ln V), and the shape and atoms relaxed, the pressure changes by +0.30 and −0.25 GPa, which is a bulk modulus of 13.8 GPa. Each 1% of volume changes a by 0.37%, b by 0.49% and c by 0.25%, and the angles too.", "The r²SCAN+rVV10 gap changes by −1 meV when squeezed and by +4 meV when stretched, so dE/d ln V is 0.12 eV and dE/dP is −8.4 meV per GPa. The two sides differ, so that slope is rough.", "The least direct gap changes by −2 meV when squeezed and by +4 meV when stretched, so its dE/d ln V is 0.17 eV and its dE/dP is −12.2 meV per GPa.", "A slope of under 1 eV in the volume is within the method's error, so even its sign is unsure.", "The remaining notes are on the crystal's structure and ground state.", "Its volume ends 8% smaller than in the measured structure from which it began. The calculation leaves out thermal and zero-point expansion."]}, "run_times": {"this_property": ["r²SCAN+rVV10 relaxation in a fixed cell, 11 runs (76 atoms, 48 k-points): from 67 s (7 steps) to 3.6 min (10 steps) on 16 vCPUs, summing to 24 min.", "r²SCAN+rVV10 single point with band energies, 3 runs (76 atoms, 12 k-points): from 29 s (bands at 66 k-points) to 69 s (bands at 67 k-points) on 16 vCPUs, summing to 2.6 min.", "Together these used 7.0 vCPU-hours."]}}